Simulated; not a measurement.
{"formula": "LaPoF", "space_group": "P6_3/mmc", "property": "refractive index and optical absorption", "method": {"name": "r²SCAN with spin–orbit coupling, by independent particles, with the shift that would give HSE06's gap without the coupling, and without excitons, local fields or phonons", "program": "dft", "known_error": "In our tests it missed 15 measured gaps of compounds of Tl, Pb or Bi by 0.4 eV on average, mostly too low, and eight refractive indices were 4% too high."}, "notes": ["Each transition is smeared by 0.1 eV, which limits how well an onset is placed.", "The remaining notes are on the crystal's structure and ground state.", "Nearly all the compounds of Po from which the hull is built are copies of like elements' compounds, so a missing competing phase is likelier than usual.", "The ground state's two gaps alone don't show whether spin–orbit coupling has inverted the bands.", "Without spin–orbit coupling, the gap in r²SCAN of a compound of Pb, Bi or Po can be far wider than the real one, as it is in PbTe and Bi₂Te₃.", "With spin–orbit coupling a gap in r²SCAN is usually too narrow, unless the bands are inverted, so it needn't be nearer the real one than the gap without."], "caution": "Some of these results are doubtful; see the notes after them.", "structure": {"cell": {"a": 4.346, "c": 9.351}, "sites": [["La", "2c", "1/3", "2/3", 0.25], ["Po", "2a", 0, 0, 0], ["F", "2d", "1/3", "2/3", 0.75]], "relaxed_in": "r²SCAN", "starting_structure": "a calculated one, made by putting other elements into a structure from the Materials Project or the Crystallography Open Database, with its cell estimated from like compounds, by learned potentials and a fit to DFT's volumes"}, "values": {"refractive_index_at_long_wavelengths": 2.93, "electronic_permittivity": 8.59, "refractive_index_at_589_nm": 3.3, "refractive_index_at_589_nm_by_polarisation": {"across c": 3.21, "along c": 3.49}, "birefringence_at_long_wavelengths": 0.21, "birefringence_at_589_nm": 0.283, "abbe_number": null, "onset_of_direct_absorption_at_1_per_μm_eV": 0.8, "onset_above_band_gap_eV": 0.18, "onset_of_direct_absorption_at_10_per_μm_eV": 2.2, "direct_absorption_at_589_nm_per_μm": 7.4, "efficiency_of_an_ideal_solar_cell_0.5_μm_thick_by_direct_absorption_percent": 17.3}, "ground_state": {"method": "r²SCAN", "program": "dft", "energy_above_hull_meV_per_atom": 12, "magnetic_order": "none"}, "notes_on_the_results": {"notes": ["Every transition is moved up by 0.32 eV, which without the coupling would make the least direct gap 1.29 eV, as in HSE06. The coupling narrows r²SCAN's least direct gap by 0.68 eV, to 0.30 eV, which the shift makes 0.62 eV. It narrows r²SCAN's band gap by 0.68 eV, and the same change turns the 1.29 eV in HSE06 into 0.62 eV.", "Some polarisation reaches 1 per μm at 0.70 eV, and at 1.05 eV all of them do, a spread of 0.36 eV. By axis, it is first reached at 0.70 eV across c and 1.05 eV along c.", "Up to 8 eV, the mean ε₂, smoothed by 0.1 eV, has peaks of 10 at 4.1 eV, 9.7 at 5.3 eV and 5.1 at 7.1 eV.", "Light of 589 nm lies above the direct gap, so the index there is the real part of a complex one, which we haven't tested and which can change fast with the wavelength. The mean index rises by 0.0881 from 656 to 486 nm, for an Abbe number of 26.2, which doesn't count, since the crystal absorbs at or near those wavelengths.", "Sunlight (AM1.5G) offers 61.6 mA/cm² above the band gap of 0.62 eV, of which a film 500 nm thick on a mirror, with no reflection at its front, absorbs 54.7. With only the radiative loss of a perfect absorber with that gap, a film's efficiency would be 17.3%. That is as uncertain as the absorption near the edge.", "Without the coupling, by the same functional and shift, absorption would reach 1 per μm at 1.40 eV, which is 0.11 eV above its band gap of 1.29 eV; the spread between polarisations would be 0.68 eV; at 589 nm the absorption would be 3.3 per μm and the index 3.18; a film's efficiency would be 28.4%.", "The shift exceeds the unshifted direct gap with the coupling, so the strength of the absorption near the edge is uncertain. r²SCAN misplaces the f levels of La, so the transitions from or to them are unreliable."]}, "run_times": {"this_property": ["r²SCAN single point (6 atoms, 81 k-points): 8 s on 4 vCPUs (Intel Xeon).", "HSE06 single point with band energies (6 atoms, 108 k-points, bands at 1 k-point): 29 s on 16 vCPUs (Intel Xeon).", "r²SCAN+SOC single point with band energies (6 atoms, 108 k-points, with a search for the band edges over many further k-points): 27 s on 16 vCPUs (Intel Xeon).", "r²SCAN+SOC ground state and band symmetries (6 atoms, 144 k-points): 34 s on 16 vCPUs (Intel Xeon).", "r²SCAN+SOC single point with independent-particle optics (6 atoms, 256 k-points, 32,000-point k-mesh for the optics, 106 empty bands): 73 min on 32 vCPUs (Intel Xeon).", "r²SCAN single point with independent-particle optics (6 atoms, 256 k-points, 32,000-point k-mesh for the optics, 53 empty bands): 5.7 min on 16 vCPUs (Intel Xeon).", "r²SCAN single point with independent-particle optics (6 atoms, 256 k-points, 53 empty bands, k·p interpolation between the k-points): 9.4 min on 4 vCPUs (Intel Xeon).", "Together these used 41 vCPU-hours."]}}